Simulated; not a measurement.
{"formula": "C7H7NO3S", "space_group": "P-1", "property": "Bader charges", "method": {"name": "r²SCAN+rVV10, with Bader's analysis of the density", "program": "our DFT code", "known_error": "In our tests on over 100 crystals, our DFT code's and VASP's mean charges of an element differed by 0.01 e in the median, and by about 0.3 e at most, in perchlorates, where our DFT code's match a calculation with all the electrons."}, "notes": ["Sites are numbered by element in the order of the structure's list, and are given only where an element's atoms differ by 0.05 e or more.", "A Bader charge is not an oxidation state: in a salt it's usually smaller, and in an alloy it also counts how the atoms share the space.", "Our own script averages the atoms' charges, and gives any maximum of the density on a bond between two like atoms of a non-metal or metalloid to those atoms."], "caution": "The crystal's structure or ground state is in some doubt; see the notes after the results.", "values": {"mean_charges_e": {"C": -0.02, "H": 0.11, "O": -0.78, "N": 0.36, "S": 1.36}, "charges_of_unlike_sites_e": {"C1": 0.01, "C2": 0.22, "C3": 0.02, "C4": -0.21, "C5": 0.01, "C6": 0.02, "C7": -0.21, "O1": -0.51, "O2": -0.49, "O3": -1.34}, "mean_basin_volumes_Å3": {"C": 10.3, "H": 5.6, "O": 16.1, "N": 6.8, "S": 16.6}}, "structure": {"cell": {"a": 6.056, "b": 7.651, "c": 7.927, "alpha": 85.16, "beta": 88.26, "gamma": 86.58}, "sites": [["C", "2i", 0.073, 0.2441, 0.2687], ["C", "2i", 0.0889, 0.2907, 0.5619], ["C", "2i", 0.1135, 0.7826, 0.4025], ["C", "2i", 0.1314, 0.8279, 0.697], ["C", "2i", 0.1842, 0.3055, 0.3996], ["C", "2i", 0.2245, 0.8428, 0.5345], ["C", "2i", 0.3738, 0.7083, 0.9644], ["H", "2i", 0.1449, 0.2505, 0.1415], ["H", "2i", 0.1828, 0.7935, 0.2751], ["H", "2i", 0.2324, 0.6355, 0.0124], ["H", "2i", 0.342, 0.3641, 0.3795], ["H", "2i", 0.3813, 0.9021, 0.5101], ["H", "2i", 0.4686, 0.6354, 0.8718], ["H", "2i", 0.4749, 0.7397, 0.0677], ["O", "2i", 0.1234, 0.3422, 0.8425], ["O", "2i", 0.3842, 0.4216, 0.6645], ["O", "2i", 0.4655, 0.0063, 0.7841], ["N", "2i", 0.2071, 0.3556, 0.6989], ["S", "2i", 0.2713, 0.9165, 0.8648]], "relaxed_in": "r²SCAN+rVV10", "starting_structure": "a measured one from the Crystallography Open Database"}, "ground_state": {"method": "r²SCAN+rVV10", "program": "our DFT code", "energy_above_hull_meV_per_atom": 417, "magnetic_order": "none"}, "notes_on_the_results": {"notes": ["The remaining notes are on the crystal's structure and ground state.", "In our tests on crystals of molecules, so narrow a gap in r²SCAN+rVV10 was typically 25 to 40% narrower than HSE06's, which may itself be too narrow."]}, "run_times": {"this_property": ["Our DFT code, r²SCAN+rVV10 single point with Bader charges (38 atoms, 108 k-points): 24 s on 16 vCPUs (AMD EPYC)."]}}